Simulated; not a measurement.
{"formula": "Ba2Pt4Ga3Sn", "space_group": "P-4m2", "property": "optical response and colour of a metal", "method": {"name": "r²SCAN", "program": "dft", "known_error": "In our tests on 21 metals, its reflectance near 633 nm missed the measured one by 4 percentage points in the median, but by 19 to 28 in copper, TiN and AuAl₂, and in an earlier test by 38 in VN."}, "notes": ["The spectrum is that of independent particles, without local fields or spin–orbit coupling. The free electrons' damping isn't calculated, but taken as 0.1 eV. The transitions between bands are smeared by 0.1 eV, and their lifetimes, which would smooth peaks and dips, are left out.", "A reflectance is a flat surface's at normal incidence, and the colour is that of its mirror reflection in daylight. They and ε are means over polarisations. The film is free-standing and has that mean ε, and the sunlight is AM1.5G. The sphere is far smaller than the wavelength, and a value for a range is a mean over photon energy.", "The lowest plasmon is taken as the first energy at which ε₁ rises through zero with an ε₂ under 2, or under 5 if that zero is sharp. The strongest peak of energy loss can lie far higher. Over 8 eV ε₁ often grazes zero, so the plasmon can be many eV wide, and another zero could have counted. Its energy hasn't been tested against measurement."], "values": {"unscreened_plasma_energy_of_free_electrons_eV": 4.22, "least_unscreened_plasma_energy_over_polarisations_eV": 2.27, "polarisation_of_plasmon_and_onset": "across c", "lowest_plasmon_eV": 11.87, "interband_onset_eV": null, "reflectance_percent": {"450 nm": 44, "550 nm": 66, "633 nm": 67, "650 nm": 67}, "permittivity_at_633_nm": {"ε1": -11, "ε2": 16}, "interband_ε2": {"0.5 eV": 72, "0.75 eV": 40, "1 eV": 37, "1.25 eV": 27, "1.5 eV": 22, "2 eV": 15, "3 eV": 7.8, "5 eV": 6.1}, "plasmonic_quality_−ε1/ε2_at_633_nm": 0.69, "colour_CIELAB": {"L*": 84, "a*": -4, "b*": 18, "C*": 18}, "sunlight_absorbed_by_an_opaque_piece_percent": 36, "daylight_through_a_10_nm_film_percent": 34, "width_of_hyperbolic_range_eV": 0.0, "absorption_of_a_small_sphere_in_water_um2_per_um3": {"400 to 700 nm": 27, "700 to 1350 nm": 5.1}, "mean_interband_ε2_from_800_to_2500_nm": 36}, "structure": {"cell": {"a": 4.582, "c": 10.373}, "sites": [["Ba", "2g", 0, 0.5, 0.2397], ["Pt", "1a", 0, 0, 0], ["Pt", "1b", 0.5, 0.5, 0], ["Pt", "2g", 0, 0.5, 0.6337], ["Ga", "1c", 0.5, 0.5, 0.5], ["Ga", "2g", 0, 0.5, 0.8851], ["Sn", "1d", 0, 0, 0.5]], "relaxed_in": "r²SCAN", "starting_structure": "a calculated one from the Alexandria database"}, "ground_state": {"method": "r²SCAN", "program": "dft", "energy_above_hull_meV_per_atom": 48, "magnetic_order": "none"}, "notes_on_the_results": {"notes": ["The free electrons' plasma energy is 4.22 eV (4.9 across c and 2.3 along c). The plasmon is given for light polarised across c, where the crystal conducts best. That polarisation's ε₁ first rises through zero at 4.26 eV, but with an ε₂ of 5.5 that is too damped to count as a plasmon. The lowest zero that is sharp, or has little loss, is the plasmon at 11.87 eV.", "For light polarised across c, the ε₂ of the transitions between bands is already over 1 at 0.3 eV, the lowest energy that is looked at, so no onset is given. A clear window, in which it stays under 1 just above the plasmon, is looked for only where the plasmon lies under 5 eV.", "At 633 nm, depending on the polarisation, it reflects 64% across c and 71% along c, a contrast of 7 points.", "Between 0.5 and 5 eV, a small sphere of it in water absorbs with its most prominent peak at 2.72 eV, where its cross-section for each volume is 46 μm² per μm³ and ε is −1.5 + 4.5i for the polarisation that absorbs most. By 5 eV that cross-section has risen further, to 59. The sphere's plasmon needs ε₁ near −3.5 and a small ε₂.", "From 2.82 eV to 4.26 eV, ε₁ is negative for one polarisation and positive for another, and that is the widest of several such stretches. But to count as hyperbolic it has to be larger in size than ε₂ in both, and no such range is 0.05 eV wide. Within that stretch it comes nearest at 3.75 eV, where ε is −1.5 + 6.1i across c and 1.3 + 5.6i along c."]}, "run_times": {"this_property": ["r²SCAN single point with independent-particle optics (10 atoms, 294 k-points, 147-point k-mesh for the optics, 168 bands, k·p interpolation between the k-points): 2.0 min on 4 vCPUs (AMD EPYC)."]}}